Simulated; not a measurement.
{"formula": "PrZr3F15", "space_group": "R3m", "property": "surface energy and band edges", "of": {"face": "(1 3 -4 1)", "terminations": ["half a plane of F, with 2 F at 0.65 Å, ZrF2 at 0.95 Å, F at 1.17 Å, Pr (out of PrF) at 1.54 Å, F at 1.77 Å, Zr (out of ZrF) at 2.14 Å and F at 2.37 Å beneath it as cut", "F (out of ZrF), with F (out of PrF) at 0.56 Å, F at 1.30 Å, ZrF2 at 1.81 Å, half a plane of F at 2.07 Å and F at 2.28 Å beneath it as cut"]}, "method": {"name": "r²SCAN on a slab", "program": "our DFT code"}, "notes": ["The cut isn't flat, but goes round some atoms.", "The cut breaks 6.9 Pr–F (2.36 to 2.43 Å) and 3.9 Zr–F (2.18 Å) bonds per nm², for the two new faces together.", "The slab's two sides differ, so its energy and stress are their means, and any pair of numbers is in the order of the terminations.", "The slab is bare and stoichiometric. A learned potential (PET-OMat) chose its cut.", "The remaining notes are on the crystal's structure and ground state.", "Pr is calculated as trivalent, with its 4f electrons held in the core, so their moment and levels are left out. Its PAW file is pslibrary's, regenerated with an added f projector that was set by agreement with VASP.", "Pr's filled 4f level can really lie above the anions' bands, and narrow the gap greatly.", "The gap in r²SCAN is usually too narrow, unless a real 4f level lies inside it."], "caution": "Some of these results are doubtful; see the notes after them.", "values": {"mean_surface_energy_J_per_m2": null, "ionisation_energy_eV": null, "electron_affinity_eV": null}, "structure": {"cell": {"a": 12.355, "c": 6.183}, "sites": [["Pr", "3a", 0, 0, 0.0016], ["Zr", "9b", 0.1439, 0.8561, 0.496], ["F", "9b", 0.0741, 0.9259, 0.2868], ["F", "9b", 0.0794, 0.9206, 0.7359], ["F", "9b", 0.2197, 0.7803, 0.6797], ["F", "18c", 0.0803, 0.3748, 0.2725]], "relaxed_in": "r²SCAN", "starting_structure": "a measured one from the Crystallography Open Database", "slab": {"atoms": 114, "thickness_A": 16.1, "surface_cell": {"a": 8.24, "b": 12.53, "gamma": 80.5}}}, "ground_state": {"method": "r²SCAN", "program": "our DFT code", "energy_above_hull_meV_per_atom": 16, "magnetic_order_without_4f_moments": "none"}, "notes_on_the_results": {"notes": ["As cut, the slab has an electric field inside, from a polar cut or from charge that passes between its sides, and it wasn't relaxed. Another termination of this face needn't have one. Such a field tilts a slab's levels, and makes its energy depend on its thickness. So its figures are unreliable, and none is given as a value."], "on_the_method": {"known_error": "None applies, since it gives no value."}}, "run_times": {"this_property": ["The learned potential PET-OMat, first guess at the structure, which DFT may not use (19 atoms): 8 s on 4 vCPUs (AMD EPYC).", "The learned potential PET-OMat, screening and relaxations of candidate slabs, 5 runs (at most 128 atoms): from 2.2 min (1 face) to 11 min (13 faces) on 16 vCPUs, summing to 24 min.", "Our DFT code, r²SCAN relaxation in a fixed cell (38 atoms, 9 k-points, cell with vacuum, 7 steps): 45 s on 16 vCPUs (Intel Xeon).", "Our DFT code, r²SCAN single point, 8 runs: from 33 s (38 atoms, 12 k-points, cell with vacuum) to 11 min (114 atoms, 35 k-points, cell with vacuum) on 16 vCPUs (Intel Xeon), summing to 22 min.", "Our DFT code, r²SCAN single point, 5 runs (19 atoms): from 16 s to 32 s (both of those: 54 k-points) on 4 vCPUs (Intel Xeon), summing to 2.1 min.", "Our DFT code, r²SCAN single point with band energies, 2 runs (19 atoms, bands at 1 k-point): 12 s (3×3×3 k-mesh) and 15 s (28 k-points) on 4 vCPUs (Intel Xeon).", "Our DFT code, HSE06 single point with band energies (19 atoms, 3×3×3 k-mesh, bands at 3 k-points): 59 s on 16 vCPUs (Intel Xeon).", "Together these used 13 vCPU-hours.", "These runs were for 6 cuts of its faces together."]}}